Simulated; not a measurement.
{"series": "Scattering at the faces of Cu (fcc), with a thin quenched layer of Ta", "what_changes": "the face", "about": "These values are gathered from the members' own records, and the series may have further members that aren't given here. A pair of members is compared in the methods that have both. The methods disagree on it if two put it in opposite orders, each by more than any stated margin, and it's otherwise too close to tell if one is within that margin. Signs are counted likewise. A percentage is null where the mean size is within the margin. Agreement between methods doesn't show that they're right.", "quantities": [{"quantity": "drift_lost", "methods_and_checks": ["Plane-wave PAW DFT in the DFT code gave the probabilities with which the face reflects each Bloch state at the Fermi level of a half-infinite crystal into each other one. Boltzmann's equation then gave what that costs a current along the face, with the crystal's own band velocities and one mean free path for all states. Nothing is fitted. Structures were relaxed in r²SCAN (with rVV10 under a sheet), in cells about 1 nm wide, but for steps and ordered layers. A learned potential first relaxed any defects and roughness, and annealed or melted any cover that was laid at random, which may have ordered. All methods share those structures. Faces and their endings were chosen by their geometry, and not by their energies. drift_lost is 0 for a face that keeps every electron's velocity along it, and 1 for a diffuse one, and it passes 1 where electrons are turned back. One minus it is the specularity that gives a thick film the same resistivity under Fuchs' boundary condition on this crystal's own Fermi surface. That isn't the one that the free-electron formula would fit, nor the share that keeps its wavevector. The added resistivity times the thickness is for one such face on a film that is much thicker than the mean free path, and doesn't depend on that path. Both are means over the current's directions in the face, unless one is named. A point defect's cross-section is the rise in drift_lost over the flat bare face's, times the area for each defect. The atoms are frozen. Left out are roughness on scales beyond the cell, any conduction by surface states or by a covering layer itself, collisions while an electron lingers at the face, and a thin film's own quantised bands. This method missed its lab check. The main method differed from 14 measured rises in resistivity of thin single-crystal films, of 6 elemental metals, by a factor of 1.8 on average (all too low), with a guessed roughness or cover and the other face diffuse. In the one magnet it was over fourfold too low. It differed from 12 measured effects of covering or roughening a face by a factor of 2.0 on average, and on differences between one metal's covers did hardly better than predicting none. Nearly all of those measurements are from one laboratory. No compound has a firm check. Earlier calculations of scattering at faces missed too. For adsorbates in eight small cells, a cutoff of 570 eV, a thicker slab and a denser self-consistent mesh each moved drift_lost by at most 1.5%, four times the summed k-points by at most 3% (but one bare face's by 7%), and a deeper and finer relaxation by at most 6%. Cells 1.5 times as wide moved it by at most 3% for four rough faces and by +13% for an oxidised one, and raised four lone adsorbates' cross-sections by 0 to 23%. A smearing of 0.2 eV can itself change a face's reflections. Quantum wave packets, in tight-binding models fitted to DFT, were run on wide unrelaxed films 4 to 10 nm thick, with a lifetime of 15 fs. Their rise over the bulk's resistivity was the following multiple of this model's for the same finite film: 1.07 to 1.4 for rough Cu(111) and Cu(100), 1.4 to 1.6 for rough Rh(111), 1.6 to 2.4 for rough Mo(100), 0.8 to 0.9 for flat Cu(111), 1.2 to 1.3 for flat Rh(111), and 1.6 to 1.9 for flat Mo(100). On flat Cu(100) they gave a rise of 2 to 4%, where this model gives under 0.5%."], "members": [{"member": "Cu(111)", "note": "So thin a metal can crystallise as it cools, and its scattering then hangs on how its count of atoms fits the cell. Here one sample formed planes, of 11+1+11 atoms. Its two samples' drift_lost differs by 0.18.", "r²SCAN": 0.856, "PBEsol": 0.867, "LAK": 0.847}, {"member": "Cu(100)", "note": "So thin a metal can crystallise as it cools, and its scattering then hangs on how its count of atoms fits the cell. Here one sample formed planes, of 12+12+3 atoms. Its two samples' drift_lost differs by 0.08.", "r²SCAN": 0.992, "PBEsol": 0.983, "LAK": 1.001}, {"member": "Cu(110)", "note": "So thin a metal can crystallise as it cools, and its scattering then hangs on how its count of atoms fits the cell.", "r²SCAN": 0.998, "PBEsol": 0.985, "LAK": 1.0}], "agreement": {"margin": 0.02, "all methods": {"on_each_member's_sign": {"agree": 3, "disagree": 0}, "on_each_pair's_order": {"agree": 2, "disagree": 0, "too_close_to_tell": 1}}, "PBEsol against r²SCAN": {"on_each_member's_sign": {"agree": 3, "disagree": 0}, "on_each_pair's_order": {"agree": 2, "disagree": 0, "too_close_to_tell": 1}, "mean_difference": -0.00367, "mean_absolute_difference_as_percent_of_the_mean_size": 1.2, "mean_absolute_difference_in_changes_between_members_as_percent_of_their_mean_size": 16.9}, "LAK against r²SCAN": {"on_each_member's_sign": {"agree": 3, "disagree": 0}, "on_each_pair's_order": {"agree": 2, "disagree": 0, "too_close_to_tell": 1}, "mean_difference": 0.000667, "mean_absolute_difference_as_percent_of_the_mean_size": 0.7, "mean_absolute_difference_in_changes_between_members_as_percent_of_their_mean_size": 12.7}}}, {"quantity": "one face's added resistivity times the film's thickness, in µΩ cm nm", "methods_and_checks": ["Plane-wave PAW DFT in the DFT code gave the probabilities with which the face reflects each Bloch state at the Fermi level of a half-infinite crystal into each other one. Boltzmann's equation then gave what that costs a current along the face, with the crystal's own band velocities and one mean free path for all states. Nothing is fitted. Structures were relaxed in r²SCAN (with rVV10 under a sheet), in cells about 1 nm wide, but for steps and ordered layers. A learned potential first relaxed any defects and roughness, and annealed or melted any cover that was laid at random, which may have ordered. All methods share those structures. Faces and their endings were chosen by their geometry, and not by their energies. drift_lost is 0 for a face that keeps every electron's velocity along it, and 1 for a diffuse one, and it passes 1 where electrons are turned back. One minus it is the specularity that gives a thick film the same resistivity under Fuchs' boundary condition on this crystal's own Fermi surface. That isn't the one that the free-electron formula would fit, nor the share that keeps its wavevector. The added resistivity times the thickness is for one such face on a film that is much thicker than the mean free path, and doesn't depend on that path. Both are means over the current's directions in the face, unless one is named. A point defect's cross-section is the rise in drift_lost over the flat bare face's, times the area for each defect. The atoms are frozen. Left out are roughness on scales beyond the cell, any conduction by surface states or by a covering layer itself, collisions while an electron lingers at the face, and a thin film's own quantised bands. This method missed its lab check. The main method differed from 14 measured rises in resistivity of thin single-crystal films, of 6 elemental metals, by a factor of 1.8 on average (all too low), with a guessed roughness or cover and the other face diffuse. In the one magnet it was over fourfold too low. It differed from 12 measured effects of covering or roughening a face by a factor of 2.0 on average, and on differences between one metal's covers did hardly better than predicting none. Nearly all of those measurements are from one laboratory. No compound has a firm check. Earlier calculations of scattering at faces missed too. For adsorbates in eight small cells, a cutoff of 570 eV, a thicker slab and a denser self-consistent mesh each moved drift_lost by at most 1.5%, four times the summed k-points by at most 3% (but one bare face's by 7%), and a deeper and finer relaxation by at most 6%. Cells 1.5 times as wide moved it by at most 3% for four rough faces and by +13% for an oxidised one, and raised four lone adsorbates' cross-sections by 0 to 23%. A smearing of 0.2 eV can itself change a face's reflections. Quantum wave packets, in tight-binding models fitted to DFT, were run on wide unrelaxed films 4 to 10 nm thick, with a lifetime of 15 fs. Their rise over the bulk's resistivity was the following multiple of this model's for the same finite film: 1.07 to 1.4 for rough Cu(111) and Cu(100), 1.4 to 1.6 for rough Rh(111), 1.6 to 2.4 for rough Mo(100), 0.8 to 0.9 for flat Cu(111), 1.2 to 1.3 for flat Rh(111), and 1.6 to 1.9 for flat Mo(100). On flat Cu(100) they gave a rise of 2 to 4%, where this model gives under 0.5%."], "members": [{"member": "Cu(111)", "note": "So thin a metal can crystallise as it cools, and its scattering then hangs on how its count of atoms fits the cell. Here one sample formed planes, of 11+1+11 atoms. Its two samples' drift_lost differs by 0.18.", "r²SCAN": 9.99, "PBEsol": 10.01, "LAK": 9.94}, {"member": "Cu(100)", "note": "So thin a metal can crystallise as it cools, and its scattering then hangs on how its count of atoms fits the cell. Here one sample formed planes, of 12+12+3 atoms. Its two samples' drift_lost differs by 0.08.", "r²SCAN": 11.32, "PBEsol": 11.27, "LAK": 11.42}, {"member": "Cu(110)", "note": "So thin a metal can crystallise as it cools, and its scattering then hangs on how its count of atoms fits the cell.", "r²SCAN": 13.12, "PBEsol": 12.91, "LAK": 13.19}], "agreement": {"margin": 0.3, "all methods": {"on_each_member's_sign": {"agree": 3, "disagree": 0}, "on_each_pair's_order": {"agree": 3, "disagree": 0}}, "PBEsol against r²SCAN": {"on_each_member's_sign": {"agree": 3, "disagree": 0}, "on_each_pair's_order": {"agree": 3, "disagree": 0}, "mean_difference": -0.08, "mean_absolute_difference_as_percent_of_the_mean_size": 0.8, "mean_absolute_difference_in_changes_between_members_as_percent_of_their_mean_size": 7.3}, "LAK against r²SCAN": {"on_each_member's_sign": {"agree": 3, "disagree": 0}, "on_each_pair's_order": {"agree": 3, "disagree": 0}, "mean_difference": 0.04, "mean_absolute_difference_as_percent_of_the_mean_size": 0.6, "mean_absolute_difference_in_changes_between_members_as_percent_of_their_mean_size": 4.8}}}]}